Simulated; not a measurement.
{"formula": "BaTiO3", "space_group": "P2_1/m", "property": "elastic stiffness", "method": {"name": "r²SCAN, from the stresses under strains of about 1% with the atoms relaxed, at 0 K", "program": "dft", "known_error": "In our tests of r²SCAN on semiconductors and insulators without moments, the bulk modulus was typically 6% from the measured one (167 crystals), and the shear modulus 4%, mostly too high (57)."}, "notes": ["The constants are the independent ones, in Voigt's notation, with x along a and y in the plane of a and b.", "The first three moduli are a polycrystal's, as Hill's means of Reuss's and Voigt's bounds, and they give the sound speeds and the Debye temperature. The hydrostatic bulk modulus is a single crystal's, in the limit of zero pressure. The minimum conductivity is Cahill's estimate of what vibrations alone would carry in the same solid fully disordered, at high temperature, and isn't the crystal's.", "An elastically stable crystal can still have unstable vibrations.", "The remaining notes are on the crystal's structure and ground state.", "The crystal lies 74 meV per atom above another structure of this formula, a measured one (COD 9016624) in space group R3m.", "In a wide-gap oxide of Ti, V, Nb, Ta, Mo or W, the gap in r²SCAN is typically 0 to 15% below the measured edge of absorption, by our tests."], "caution": "Some of these results are doubtful; see the notes after them.", "values": {"bulk_modulus_GPa": 55.7, "shear_modulus_GPa": 22.9, "young_modulus_GPa": 60.4, "poisson_ratio": 0.32, "elastically_stable": true, "elastic_constants_GPa": {"C11": 86.0, "C12": 19.3, "C13": 38.6, "C22": 162, "C23": 32.1, "C33": 85.6, "C44": 21.1, "C55": 11.7, "C66": 19.7, "C15": -1.3, "C25": 2.5, "C35": -3.5, "C46": 7.7}, "density_g_per_cm3": 4.03, "hydrostatic_bulk_modulus_GPa": 54.3, "bulk_modulus_bounds_GPa": [54.3, 57.1], "shear_modulus_bounds_GPa": [19.0, 26.8], "universal_anisotropy_index": 2.1, "bulk_over_shear_modulus": 2.43, "young_moduli_along_x_y_z_GPa": [68.4, 149, 63.8], "linear_compressibilities_along_x_y_z_per_TPa": [7.72, 3.86, 6.84], "longitudinal_sound_speed_km_per_s": 4.63, "transverse_sound_speed_km_per_s": 2.38, "mean_sound_speed_km_per_s": 2.67, "debye_temperature_K": 297, "minimum_lattice_thermal_conductivity_W_per_m_K": 0.73}, "measured": ["Measured on BaTiO3 (tetragonal, P4mm): Poisson's ratio 0.332 (293 K, polycrystal average from single-crystal data).", "Measured on BaTiO3 (P4mm): Poisson's ratio 0.31 (ceramic, density 5.5 g/cm3).", "Measured on BaTiO3 (P4mm): Young's modulus 110 GPa (298 K, poled ceramic).", "Measured on BaTiO3 (P4mm): Young's modulus 110 GPa.", "Measured on BaTiO3 (P4mm): Young's modulus 118 GPa (298 K, commercial ceramic).", "Measured on BaTiO3 (tetragonal, P4mm): bulk modulus 162.8 GPa (single crystal, 298 K, Reuss value from single-crystal elastic constants).", "Measured on BaTiO3 (P4mm): bulk modulus 161.92 GPa.", "Measured on BaTiO3 (tetragonal, P4mm): density 6.02 g/cm³ (calculated from crystal structure).", "Measured on BaTiO3 (P4mm): density 5.9 g/cm³ (single crystal, given as specific gravity).", "Measured on BaTiO3 (perovskite, P4mm): density 6 g/cm³ (approximate).", "Measured on BaTiO3 (P4mm): longitudinal speed of sound 5.47 km/s (thickness mode of piezoelectric plate).", "Measured on BaTiO3 (P4mm): longitudinal speed of sound 5.65 km/s (density 5.5 g/cm3).", "Measured on BaTiO3 (tetragonal, P4mm): shear modulus 67 GPa (polycrystal, 293 K).", "Measured on BaTiO3 (tetragonal, P4mm): shear modulus 67 GPa (293 K, polycrystal average from single-crystal data).", "Measured on BaTiO3 (P4mm): shear modulus 37 GPa (298 K).", "Measured on BaTiO3 (P4mm): transverse speed of sound 3.03 km/s (density 5.5 g/cm3).", "Measured on BaTiO3 (P4mm): transverse speed of sound 3.16 km/s (ceramic, poled, 90° cut to poling axis)."], "structure": {"cell": {"a": 5.666, "b": 5.338, "c": 6.727, "beta": 109.06}, "sites": [["Ba", "2e", 0.0494, 0.25, 0.252], ["Ti", "2e", 0.4199, 0.25, 0.9082], ["O", "2e", 0.183, 0.25, 0.6616], ["O", "4f", 0.3151, 0.5022, 0.0636]], "relaxed_in": "r²SCAN", "starting_structure": "a calculated one from the Alexandria database"}, "ground_state": {"method": "r²SCAN", "program": "dft", "energy_above_hull_meV_per_atom": 74, "magnetic_order": "none"}, "notes_on_the_results": {"notes": ["The crystal is so anisotropic that its polycrystal's shear modulus, and what follows from that, is only a rough guide."]}, "run_times": {"this_property": ["r²SCAN relaxation in a fixed cell for the elastic constants, 9 runs (10 atoms, 96 k-points): from 8 s (2 steps) to 13 s (5 steps) on 16 vCPUs (AMD EPYC), summing to 1.7 min."]}}